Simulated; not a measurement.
{"title": "A matched pair for the selective deposition of Ru: Ru(tmm)(CO)₃, with aniline as the inhibitor, on NiSi(010) and on SiO₂", "precursor": "Ru(tmm)(CO)₃ [tricarbonyl(trimethylenemethane)ruthenium]", "inhibitor": "aniline", "series": ["Selective deposition: Ru(tmm)(CO)₃ [tricarbonyl(trimethylenemethane)ruthenium], after aniline, on two surfaces. The first is each member in turn, and the second is amorphous SiO₂ with 4.1 OH per nm²"], "method": "Plane-wave PAW DFT, on periodic slabs. Learned potentials quenched any glass and proposed the poses and paths, and r²SCAN+rVV10 refined the lowest, so it gives the structures, bond lengths and charges. The other functionals' energies are single points on those structures, with hybrids only where the slab has a gap. A lower pose or path may exist, and only a few sorts of first reaction were searched. On a layer those were up to three sorts at what is left of the surface, and one attack on the inhibitor.", "known_errors": "Such calculations failed our test of whether they predict a measured selectivity. A kinetic rule, which we fixed beforehand, turned their energies into a call of growth on one surface, on the other, or with no selectivity. It was right for 22 of 50 published cases (44%), where always saying “no selectivity” is right for 25. Of the 25 selective cases it got 6 and had 3 backwards, and it called 9 of the other 25 selective. Where all the functionals agreed it was right for 19 of 38. On 24 further cases it got 11, as does that same guess. This tests the slabs, the energies and that rule together, and says nothing of any one energy's accuracy. The simpler comparisons of rates that are given here weren't tested themselves, and neither they nor the methods' agreement should be read as a forecast of whether or where a film grows. Each surface is one small, ideal patch, which is taken to stay as it is. A rate is that of the most reactive site that was found, however scarce, so a face with few such sites can seem as reactive as one with many. Steps, grain boundaries, dirt, later reactions, the precursor's decomposition in the gas and the growth of nuclei are left out, so a ratio of first steps' rates isn't a film's selectivity. This method's transition states missed our check against measurements: r²SCAN+rVV10 put 18 of 19, mostly of small molecules on silicon and metals, lower against the gas than experiments do, and was off by 0.38 eV on average (76% of their mean size, or 3.7 decades in a rate at 250 °C), and rev-vdW-DF2 by 0.30 eV (59%). A second check judged r²SCAN+rVV10's mean errors by pass marks that we fixed beforehand. Its measurements are mostly of small molecules, and its desorptions mostly of weakly bound ones, near 200 K. The 55 free-energy barriers to desorption from metals were 22% off, mostly too high, which passes, but is no better than guessing one value for all (rev-vdW-DF2 was 30% off, mostly too low, and misses). Without Au and Ag r²SCAN+rVV10's error is 32%, which would miss. The 31 on bare oxides and graphite were 18% off, which passes (rev-vdW-DF2 was 29% off, and misses). The 20 prefactors of desorption were 1.5 decades off, mostly too high, which only just passes, but is no better than guessing one value for all. The 16 free-energy barriers to a first reaction on metals were 26% off, mostly too low, which misses (rev-vdW-DF2 was 26% off, mostly too low, and misses). The 14 free-energy barriers to a layer's decomposition on metals were 51% off, mostly too high, which misses, and is no better than guessing one value for all (rev-vdW-DF2 was 50% off, and misses). The worst was four times too high, in a perfect layer that left its fragments no free site, and 3 more layers gave no value. The 10 chances that a precursor reacts at a collision were 4.2 decades off, too high in 8, which misses, and is no better than guessing one value for all (rev-vdW-DF2 was 4.0 decades off, too high in 8, and misses). About half of those references are our estimates from the dose that saturates a face, whereas the calculation is for its best site. The 12 chances that H₂ or CH₄ reacts at a collision with a metal were 1.6 decades off, too high in 12, which passes (rev-vdW-DF2 was 1.0 decades off, too high in 10, and passes). The 43 full layers' densities were 27% off, which misses. On metals the outcome was right for 42 of 43 molecules that react on heating, and 18 of 27 that leave whole, which misses. Another 5 of its slowest cases hadn't ended. No rate was checked for a precursor of Mo, Ru or Hf, on a native oxide, or for any precursor on a layer. The NiSi(010) slab isn't in its lowest form. The values here count from the slab as it was prepared, unless they say otherwise. We didn't test whether a state has taken a lower form. The SiO₂ slab isn't in its lowest form. The values here count from the slab as it was prepared, unless they say otherwise.", "definitions": "Energies are electronic ones, in eV, with no zero-point term. A binding energy, a top and a reaction energy count from the surface and the molecule apart, and are negative where they lie lower. A reaction's top is its highest saddle, or what stands in for one, and its products may lie higher still. Its barrier is that top above the whole molecule's bound state, as it's given. No barrier was searched between that state and the gas or a path's start, so the desorption barrier is taken as the binding's size. A reaction's values are those of the site where its path was followed, and its product may lie lower at another. A table of the fastest reaction's rates takes each method's own fastest at each temperature. But on a layer each reaction's way in from the gas was followed too, and gives the top where it's the harder step. A star marks what is bound to the surface, and ·H a molecule or ligand that has taken up a hydrogen.", "rates": {"about": "Rates are by transition-state theory, from each named method's energies on r²SCAN+rVV10's structures, with a value for each temperature. The spread is the range of the methods' logarithms. rev-vdW-DF2 and optB88-vdW are close kin, so their agreement shows little. Gases are ideal, with their translation, rigid rotation, symmetry number and spin. Calculated vibrations are r²SCAN+rVV10's harmonic ones, of the whole molecule and of the surface's light atoms that it engages. A small imaginary one counts as real, and any under 50 cm⁻¹ is raised to that. Estimated vibrations come from a rule of ours, which turns a gas's rigid motions into soft vibrations and is fitted to calculated ones, so their prefactors are only typical ones. On 919 calculated states, most of them outside that fit, it misses the free energy's thermal part by 12% on average (about 13-fold in a rate at 280 °C), and by far more with bulky ligands, so it's shifted to match a like calculated state where there is one. For a bulky precursor that is bonded or reacting on an insulator's layer, that shift instead comes from fits of ours to how tightly its structure is held, made on about 4,000 calculated states. With each face left out in turn, they miss those states' thermal part by 5% on average (about threefold in a rate at 250 °C). They're less sure in the most crowded states, and at a top that is no saddle. On a conductor's layer the same fits are used, and are less sure, since they were made on insulators. They're corrected there by half of their mean miss on the clean face, for that precursor or else for others. Every site is taken to cover 0.2 nm², to match the calculated one, to ignore its neighbours and to trap each molecule that strikes it while it's empty. Desorption follows from that by detailed balance. “At once” marks a constant over kT/h, about 10¹³ s⁻¹, where this theory fails and no spread is given. A reaction's rate is how fast an unreacted site is converted for good, if that were its only reaction. A product can fall back until its by-product leaves, or until a further step uses it up, which is assumed to take a second. Only the time that a site spends unreacted is counted, so a rate can exceed that step's. An H atom that splits off an arriving molecule on a metal is assumed not to return. The rate includes the wait for a molecule, so it can't exceed the collisions, and methods that all reach that limit may still differ on the barrier. Tunnelling, other conformers and a weakly bound molecule's free gliding are left out, so the spread isn't the whole error. These are single steps on an ideal face, and not rates of growth.", "celsius": [150, 250, 350], "pressures_Pa": {"inhibitor": 100}}, "surfaces": {"NiSi(010)": {"is": "bare NiSi(010), in the setting Pnma, whose b is the shortest axis", "note": "This five-layer slab takes a (1×2) distortion of up to 0.5 Å, which is calculated and not a measured one, and an adsorbate can change it.", "work_function_eV": {"r²SCAN+rVV10": 4.78}}, "SiO₂": {"is": "amorphous SiO₂ with 4.1 OH per nm²", "note": "This is one patch of 1.5 nm² of one glass, whose sites differ from each other and from other patches'. It has strained small rings, and hollows about 5 Å deep.", "its_form_here": "These are the values of another form of the surface, 0.02 eV below the prepared one in r²SCAN+rVV10, to which it relaxed once a molecule was taken off.", "slab's_band_edges_from_the_vacuum_eV": {"r²SCAN+rVV10": {"highest_filled": -7.92, "lowest_empty": -1.73}, "HSE06-D3(BJ)": {"highest_filled": -8.86, "lowest_empty": -1.55}}}}, "precursor_on_the_clean_surfaces": {"NiSi(010)": {"cell": "1.13 nm², 80 atoms before the gas, 3×3 k-points and 540 eV", "doubts": ["Some of these results are doubtful; see the notes after them."], "whole_molecule": {"held_by": "1 bond between its O and the face's Si, 1 bond between its C and the face's Ni, 2 bonds between its C and the face's Si and 1 bond between its Ru and the face's Si", "shortest_distances_Å": {"its O to the face's Si": 1.73, "its C to the face's Ni": 1.9, "its C to the face's Si": 1.99}, "its_most_stretched_bond": "Ru–C, by 24%", "bader_charge_of_the_bound_molecule_e": -1.85, "binding_energy_eV": {"r²SCAN+rVV10": -1.98, "rev-vdW-DF2": -1.56, "optB88-vdW": -1.59, "spread": "0.42 eV (21%)"}, "vibrations": "calculated", "desorption": {"log10_prefactor_per_second_at_250_C": 19.5, "log10_rate_constant_per_second": {"r²SCAN+rVV10": [-3.7, 0.7, 3.7], "rev-vdW-DF2": [1.4, 4.9, 7.2], "optB88-vdW": [1.0, 4.6, 7.0], "spread": [5.1, 4.2]}}}, "fastest_reaction_by_r²SCAN+rVV10_at_250_C": {"equation": "Ru(tmm)(CO)₃ → Ru(tmm)(CO)₂* + CO*, with further changes of bonds", "doubts": ["Some of these results are doubtful; see the notes after them."], "sort": "scission of its Ru–CO bond", "lengths_at_its_top_Å": {"Ru–C, parting": 2.03}, "bader_charge_of_the_gas's_atoms_at_its_end_e": -3.26, "barrier_eV": {"r²SCAN+rVV10": 0.51, "rev-vdW-DF2": 0.4, "optB88-vdW": 0.45, "spread": "0.11 eV (22%)"}, "top_eV": {"r²SCAN+rVV10": -1.48, "rev-vdW-DF2": -1.15, "optB88-vdW": -1.14, "spread": "0.34 eV (23%)"}, "reaction_energy_eV": {"r²SCAN+rVV10": -2.29, "rev-vdW-DF2": -1.78, "optB88-vdW": -1.77, "spread": "0.52 eV (23%)"}, "vibrations": "calculated", "log10_prefactor_per_second_at_250_C": 12.9, "notes_on_the_results": {"doubts": ["By r²SCAN+rVV10 at 250 °C its product mostly falls back, so its rate rests on the assumed further step, and would be higher if that is quicker, as when its parts move apart on the metal or one of them desorbs.", "Bonds other than its own changed too, and the energies include that."]}}, "log10_rate_of_the_fastest_reaction_per_site_per_second": {"rev-vdW-DF2": [2.7, 1.4, -1.3], "optB88-vdW": [1.1, -1.4]}, "notes_on_the_results": {"doubts": ["The bound molecule has a bond far longer than in the gas (Ru–C, by 24%), so it's only loosely called whole.", "The lowest pose, at -2.51 eV in r²SCAN+rVV10, has one of the molecule's own bonds open. It isn't taken as the bound molecule, as a reaction's path opens such a bond on its way. That can be easy, and a molecule that settles in that pose is held more firmly, and may face higher barriers, than is given."]}}, "SiO₂": {"cell": "1.45 nm², 101 atoms before the gas, 1×1 k-points and 540 eV", "whole_molecule": {"held_by": "1 hydrogen bond between its O and the face's H", "shortest_distances_Å": {"its O to the face's H": 2.04}, "bader_charge_of_the_bound_molecule_e": 0.04, "binding_energy_eV": {"r²SCAN+rVV10": -0.86, "rev-vdW-DF2": -0.73, "optB88-vdW": -1.06, "HSE06-D3(BJ)": -0.93, "ωB97M-V": -0.89, "spread": "0.33 eV (38%)"}, "vibrations": "calculated", "desorption": {"log10_prefactor_per_second_at_250_C": 17.6, "log10_rate_constant_per_second": {"r²SCAN+rVV10": [8.8, 10.5, 11.6], "rev-vdW-DF2": [10.3, 11.7, 12.7], "optB88-vdW": [6.3, 8.5, 9.9], "HSE06-D3(BJ)": [7.9, 9.8, 11.0], "ωB97M-V": [8.4, 10.2, 11.4], "spread": [4.0, 3.2, 2.8]}}}, "fastest_reaction_by_r²SCAN+rVV10_at_250_C": {"equation": "O–H* + Ru(tmm)(CO)₃ → O–Ru(CO)₃(tmm·H)*", "doubts": ["Some of these results are doubtful; see the notes after them."], "sort": "addition of the face's O–H to its tmm ligand and its Ru", "lengths_at_its_top_Å": {"O–H, parting": 1.51, "H–C, forming": 1.3, "Ru–O, forming": 3.41}, "bader_charge_of_the_gas's_atoms_at_its_end_e": 0.73, "barrier_eV": {"r²SCAN+rVV10": 1.03, "rev-vdW-DF2": 0.96, "optB88-vdW": 0.96, "HSE06-D3(BJ)": 1.05, "ωB97M-V": 1.02, "spread": "0.09 eV (9%)"}, "top_eV": {"r²SCAN+rVV10": 0.17, "rev-vdW-DF2": 0.24, "optB88-vdW": -0.1, "HSE06-D3(BJ)": 0.12, "ωB97M-V": 0.13, "spread": "0.34 eV (200%)"}, "reaction_energy_eV": {"r²SCAN+rVV10": -1.23, "rev-vdW-DF2": -1.05, "optB88-vdW": -1.39, "HSE06-D3(BJ)": -1.19, "ωB97M-V": -1.33, "spread": "0.34 eV (28%)"}, "vibrations": "calculated", "log10_prefactor_per_second_at_250_C": 12.0, "notes_on_the_results": {"doubts": ["By r²SCAN+rVV10 at 250 °C its product mostly falls back, so its rate rests on the assumed further step, and would be higher if that is quicker.", "Its reaction energy is that of a lower form of the product, to which no way was calculated."]}}, "log10_rate_of_the_fastest_reaction_per_site_per_second": {"r²SCAN+rVV10": [-3.4, -3.8, -5.5], "rev-vdW-DF2": [-4.3, -5.5, -6.9], "optB88-vdW": [-0.3, -4.2], "HSE06-D3(BJ)": [-2.8, -4.1, -5.8], "ωB97M-V": [-3.0, -3.0, -4.6]}, "other_reactions": [{"equation": "Ru(tmm)(CO)₃ → Ru(tmm)(CO)₂* + CO", "doubts": ["Some of these results are doubtful; see the notes after them."], "r²SCAN+rVV10": {"reaction_energy_with_the_by_product_in_the_gas_eV": 0.93}, "notes_on_the_results": {"doubts": ["Its saddle is very loose, or another motion's."]}}]}}, "inhibitor_on_the_clean_surfaces": {"NiSi(010)": {"cell": "1.13 nm², 80 atoms before the gas, 3×3 k-points and 510 eV", "whole_molecule": {"held_by": "3 bonds between its C and the face's Si and 2 bonds between its C and the face's Ni", "shortest_distances_Å": {"its C to the face's Si": 2.01, "its C to the face's Ni": 2.11}, "its_most_stretched_bond": "C–C, by 11%", "bader_charge_of_the_bound_molecule_e": -1.31, "binding_energy_eV": {"r²SCAN+rVV10": -2.29, "rev-vdW-DF2": -1.93, "optB88-vdW": -1.82, "spread": "0.47 eV (21%)"}, "vibrations": "calculated", "desorption": {"log10_prefactor_per_second_at_250_C": 20.1, "log10_rate_constant_per_second": {"r²SCAN+rVV10": [-6.7, -1.5, 1.9], "rev-vdW-DF2": [-2.4, 1.9, 4.8], "optB88-vdW": [-1.2, 5.7]}}}, "fastest_reaction_by_r²SCAN+rVV10_at_250_C": {"equation": "aniline → NHPh* + H*, by N–H scission", "doubts": ["Some of these results are doubtful; see the notes after them."], "sort": "scission of its N–H bond", "lengths_at_its_top_Å": {"N–H, parting": 1.65}, "bader_charge_of_the_gas's_atoms_at_its_end_e": -1.6, "barrier_eV": {"r²SCAN+rVV10": 1.0, "rev-vdW-DF2": 0.94, "optB88-vdW": 0.94, "spread": "0.06 eV (6%)"}, "reaction_energy_eV": {"r²SCAN+rVV10": -2.4, "rev-vdW-DF2": -2.02, "optB88-vdW": -2.03, "spread": "0.38 eV (16%)"}, "vibrations": "calculated", "log10_prefactor_per_second_at_250_C": 12.9, "notes_on_the_results": {"doubts": ["By r²SCAN+rVV10 at 250 °C its H could return within a second, so its rate holds only if that H is carried off.", "Its reaction energy is that of a lower form of the product, to which no way was calculated."]}}, "log10_rate_of_the_fastest_reaction_per_site_per_second": {"r²SCAN+rVV10": [3.4, 5.0, 5.3], "rev-vdW-DF2": [4.1, 5.2, 5.3], "optB88-vdW": [4.1, 5.2, 5.3], "spread": [0.7, 0.2, 0.0]}, "other_reactions": [{"equation": "aniline → C₆H₆N* + H*, by C–H scission", "r²SCAN+rVV10": {"reaction_energy_eV": -2.17}}]}, "SiO₂": {"cell": "1.45 nm², 101 atoms before the gas, 1×1 k-points and 540 eV", "whole_molecule": {"held_by": "1 hydrogen bond between its N and the face's H", "shortest_distances_Å": {"its N to the face's H": 1.73}, "bader_charge_of_the_bound_molecule_e": 0.11, "binding_energy_eV": {"r²SCAN+rVV10": -1.13, "rev-vdW-DF2": -1.03, "optB88-vdW": -1.3, "HSE06-D3(BJ)": -1.16, "ωB97M-V": -1.17, "spread": "0.27 eV (24%)"}, "vibrations": "calculated", "desorption": {"log10_prefactor_per_second_at_250_C": 17.4, "log10_rate_constant_per_second": {"r²SCAN+rVV10": [5.1, 7.5, 9.0], "rev-vdW-DF2": [6.3, 8.5, 9.9], "optB88-vdW": [3.1, 5.8, 7.7], "HSE06-D3(BJ)": [4.7, 7.2, 8.8], "ωB97M-V": [4.7, 7.1, 8.7], "spread": [3.2, 2.7]}}}, "fastest_reaction_by_r²SCAN+rVV10_at_250_C": {"equation": "OH* + aniline → NHPh* + H₂O", "doubts": ["Some of these results are doubtful; see the notes after them."], "sort": "condensation of its N–H with the face's O–H group", "lengths_at_its_top_Å": {"N–H, parting": 1.34, "O–H, parting": 1.34, "Si–N, forming": 1.85, "H–O, forming": 1.18}, "barrier_eV": {"r²SCAN+rVV10": 1.66, "rev-vdW-DF2": 1.54, "optB88-vdW": 1.68, "HSE06-D3(BJ)": 1.67, "ωB97M-V": 1.8, "spread": "0.26 eV (16%)"}, "desorption_barrier_of_the_by_product_eV": {"r²SCAN+rVV10": 0.5, "rev-vdW-DF2": 0.38, "optB88-vdW": 0.46, "HSE06-D3(BJ)": 0.39, "ωB97M-V": 0.47, "spread": "0.12 eV (24%)"}, "vibrations": "calculated", "log10_prefactor_per_second_at_250_C": 11.8, "notes_on_the_results": {"doubts": ["An approximate top stands in for its transition state, so its rate is rough.", "Its top is a saddle that a separate search of ours found, and wasn't converged again here."]}}, "log10_rate_of_the_fastest_reaction_per_site_per_second": {"r²SCAN+rVV10": [-6.4, -4.9, -4.1], "rev-vdW-DF2": [-5.8, -4.7, -4.0], "optB88-vdW": [-6.5, -3.6, -3.0], "HSE06-D3(BJ)": [-6.5, -4.7, -4.0], "ωB97M-V": [-8.1, -5.9, -5.0], "spread": [2.3, 2.3, 2.0]}, "other_reactions": [{"equation": "aniline → NHPh* + H*, by N–H scission, opening one of the face's Si–O bonds", "r²SCAN+rVV10": {"reaction_energy_eV": -0.46}, "notes_on_the_results": {"doubts": ["At 250 °C its product mostly falls back."]}}]}}, "inhibitor_layers": {"NiSi(010)": {"form": "a layer of C₆H₆N and H from aniline, held by N–Si, C–Si and C–Ni bonds (aniline → C₆H₆N* + H*)", "molecules_in_the_cell": 4, "height_Å": 5.2, "bonds_to_the_face": {"N–Si": {"for_each_molecule": 1.0, "mean_Å": 1.76}, "C–Ni": {"for_each_molecule": 0.5}, "C–Si": {"for_each_molecule": 0.5, "mean_Å": 1.94}}, "share_of_the_face_hidden_from_above": 0.96, "widest_opening_from_above_Å": 1.0, "widest_opening_with_one_missing_Å": 3.0, "energy_of_adding_the_first_eV": {"r²SCAN+rVV10": -2.6, "rev-vdW-DF2": -2.04, "optB88-vdW": -1.99, "spread": "0.61 eV (23%)"}}, "SiO₂": {"form": "a layer of C₆H₆N from aniline, held by N–Si bonds, in place of some of the face's OH (aniline + OH* → C₆H₆N* + H₂O)", "molecules_in_the_cell": 5, "molecules_per_nm2": 3.4, "height_Å": 3.9, "bonds_to_the_face": {"N–Si": {"mean_Å": 1.7}}, "hydrogen_bonds": {"the face's O–H to its N": {"for_each_molecule": 0.2, "mean_Å": 1.78}, "its N–H to the face's O": {"for_each_molecule": 0.2, "mean_Å": 2.17}}, "share_of_the_face_hidden_from_above": 0.81, "widest_opening_from_above_Å": 3.2, "widest_opening_with_one_missing_Å": 4.3, "energy_of_adding_the_first_eV": {"r²SCAN+rVV10": 0.11, "rev-vdW-DF2": 0.12, "optB88-vdW": -0.07, "HSE06-D3(BJ)": -0.05, "ωB97M-V": 0.0, "spread": "0.19 eV (173%)"}, "notes_on_the_results": {"doubts": ["By r²SCAN+rVV10 this form wouldn't be taken up in 100 s at 100 Pa and then stay for a second, between 100 and 300 °C, so the layer may not form.", "At 200 °C, with the inhibitor at 100 Pa and what it gives off at 0.1 Pa, this layer's free energy is about 0.4 eV a cell above that of a layer of 1 molecule, by r²SCAN+rVV10 and a lone molecule's thermal terms. So it would fill only with more of the inhibitor, or less of that gas."]}}}, "precursor_on_a_full_layer": {"NiSi(010)": {"cell": "1.13 nm², with 136 atoms in the slab and its layer, 2×2 k-points and a cutoff of 540 eV", "whole_molecule": {"held_by": "no bond or hydrogen bond, going by distances", "shortest_distances_Å": {"its H to an inhibitor's H": 2.21}, "height_of_its_Ru_above_the_undisturbed_layer's_highest_heavy_atom_Å": 1.5, "bader_charge_of_the_bound_molecule_e": -0.02, "binding_energy_eV": {"r²SCAN+rVV10": -0.81, "rev-vdW-DF2": -0.74, "optB88-vdW": -1.04, "spread": "0.30 eV (37%)"}, "vibrations": "estimated", "desorption": {"log10_prefactor_per_second_at_250_C": 17.6, "log10_rate_constant_per_second": {"r²SCAN+rVV10": [9.2, 10.8, 11.9], "rev-vdW-DF2": [10.1, 11.5, 12.5], "optB88-vdW": [6.5, 8.6]}}}, "fastest_reaction_by_r²SCAN+rVV10_at_250_C": {"equation": "Ru(tmm)(CO)₃ → Ru(tmm)(CO)₂* + CO*", "sort": "scission of its Ru–CO bond", "barrier_eV": {"r²SCAN+rVV10": 2.46, "rev-vdW-DF2": 2.46, "optB88-vdW": 2.38, "spread": "0.08 eV (3%)"}, "top_eV": {"r²SCAN+rVV10": 1.64, "rev-vdW-DF2": 1.72, "optB88-vdW": 1.34, "spread": "0.38 eV (23%)"}, "reaction_energy_eV": {"r²SCAN+rVV10": 0.14, "rev-vdW-DF2": 0.29, "optB88-vdW": 0.03, "spread": "0.26 eV (186%)"}, "vibrations": "estimated", "log10_prefactor_per_second_at_250_C": 12.0}, "log10_rate_of_the_fastest_reaction_per_site_per_second": {"r²SCAN+rVV10": [-21.5, -17.7, -15.5], "rev-vdW-DF2": [-22.4, -18.5, -16.6], "optB88-vdW": [-17.9, -15.0, -14.4], "spread": [4.5]}}, "SiO₂": "It wasn't calculated, since this layer isn't shown to stay at any of these temperatures, by any of the methods."}, "precursor_on_a_layer_with_one_molecule_missing": {"NiSi(010)": {"cell": "1.13 nm², with 122 atoms in the slab and its layer, 2×2 k-points and a cutoff of 540 eV", "whole_molecule": {"held_by": "no bond or hydrogen bond, going by distances", "shortest_distances_Å": {"its H to the face's Ni": 2.88}, "height_of_its_Ru_above_the_undisturbed_layer's_highest_heavy_atom_Å": 0.1, "bader_charge_of_the_bound_molecule_e": -0.04, "binding_energy_eV": {"r²SCAN+rVV10": -0.92, "rev-vdW-DF2": -0.85, "optB88-vdW": -1.13, "spread": "0.28 eV (30%)"}, "vibrations": "estimated", "desorption": {"log10_prefactor_per_second_at_250_C": 17.6, "log10_rate_constant_per_second": {"r²SCAN+rVV10": [7.9, 9.8, 11.0], "rev-vdW-DF2": [8.8, 10.5, 11.6], "optB88-vdW": [5.4, 7.8, 9.3], "spread": [3.4, 2.7, 2.3]}}}, "fastest_reaction_by_r²SCAN+rVV10_at_250_C": {"equation": "Ru(tmm)(CO)₃ → Ru(tmm)(CO)₂* + CO*", "sort": "scission of its Ru–CO bond", "lengths_at_its_top_Å": {"Ru–C, parting": 2.66}, "barrier_eV": {"r²SCAN+rVV10": 1.48, "rev-vdW-DF2": 1.55, "optB88-vdW": 1.69, "spread": "0.21 eV (14%)"}, "top_eV": {"r²SCAN+rVV10": 0.56, "rev-vdW-DF2": 0.7, "optB88-vdW": 0.56, "spread": "0.14 eV (25%)"}, "reaction_energy_eV": {"r²SCAN+rVV10": -0.95, "rev-vdW-DF2": -0.65, "optB88-vdW": -0.8, "spread": "0.30 eV (32%)"}, "vibrations": "estimated", "log10_prefactor_per_second_at_250_C": 10.2}, "log10_rate_of_the_fastest_reaction_per_site_per_second": {"r²SCAN+rVV10": [-10.4, -9.1, -8.8], "rev-vdW-DF2": [-12.1, -10.6, -11.1], "optB88-vdW": [-10.5, -9.3, -9.9], "spread": [1.7, 1.5, 2.3]}}, "SiO₂": "It wasn't calculated, since this layer isn't shown to stay at any of these temperatures, by any of the methods."}, "comparison": {"about": "These are calculated steps on ideal slabs, and no forecast of whether or where a film grows, even where the methods agree. A rule that we built on such steps called 22 of 50 published cases of selective deposition rightly (44%), where always saying “no selectivity” gets 25. What follows comes from the same states as the rates above. The precursor's uptake is how often an empty site gains it for at least a second. Where the bound molecule stays that long, every collision is assumed to count, less any that a calculated saddle before that state turns back. Otherwise it's the collisions times the chance of its likeliest reaction that leaves its central atom there. It has a range where a product can fall back or carry that atom off, or where the whole molecule, if it ignored its neighbours, would fill most sites but leaves within a second, as the further step that uses that state up takes a second or no time. Where r²SCAN+rVV10 has a by-product leave within that second, its calculated exit is the further step, and gives no range. By our own criterion the inhibitor stays where a lone molecule takes the layer's form within 100 s at 100 Pa, and then can't return to the gas within a second. A form that loses an H to a metal, or an acidic one to a bare metallic nitride's N or a metal's adsorbed O (whose hop to the metal is assumed), stays instead unless it's over 0.2 eV uphill in free energy, with that H adsorbed or gone as H₂ at 0.1 Pa, and always where we lack the H's energy. The layer is then taken to be complete, unless heat removes one of its molecules, or takes one over the top of a scission on a metal (other than a β hydrogen's), within a second, which may only thin it, and the precursor then has no rate. Nor has it where a form that wouldn't last crosses such a top, or loses one of two fragments other than H, sooner than it returns to the gas. Otherwise, where no form stays the surface is taken to be clean, though a few molecules may still break there, and where only another form does, whose layer wasn't calculated, the precursor has no rate. A layer is full by our own cut-off on what a further molecule gains, and a missing molecule's site is as it was before the inhibitor came. Further bonds, cross-links and reactions of a molecule's leftover ligands are left out, and only a few sorts of loss were searched. A form that has given off a by-product is assumed not to return, though on a hydroxylated oxide it might, by taking a neighbouring OH's proton.", "the_inhibitor's_fate": {"NiSi(010)": {"note": "These leave out its decomposition, which has no calculated rate.", "r²SCAN+rVV10": ["stays unless it decomposes", "stays unless it decomposes", "stays but may not fill its layer"], "rev-vdW-DF2": ["stays unless it decomposes", "stays unless it decomposes", "stays but may not fill its layer"], "optB88-vdW": ["stays unless it decomposes", "stays unless it decomposes", "stays but may not fill its layer"]}, "SiO₂": {"r²SCAN+rVV10": ["reacts too slowly to stay", "reacts too slowly to stay", "reacts too slowly to stay"], "rev-vdW-DF2": ["reacts too slowly to stay", "reacts too slowly to stay", "reacts too slowly to stay"], "optB88-vdW": ["reacts too slowly to stay", "reacts too slowly to stay", "reacts too slowly to stay"], "HSE06-D3(BJ)": ["reacts too slowly to stay", "reacts too slowly to stay", "reacts too slowly to stay"], "ωB97M-V": ["reacts too slowly to stay", "reacts too slowly to stay", "reacts too slowly to stay"]}}, "log10_of_the_precursor's_uptake_on_NiSi(010)_over_that_on_SiO₂": {"without the inhibitor": {"r²SCAN+rVV10": [7.6, 8.0, "5.6 to 9.6"], "rev-vdW-DF2": [8.5, "5.2 to 9.6", "2.1 to 11.0"], "optB88-vdW": [4.4, "1.8 to 6.4", "-0.8 to 8.3"], "spread": [4.1, 6.2, 6.4]}}, "at_250_C": {"the inhibitor": "By r²SCAN+rVV10, on NiSi(010) the inhibitor stays unless it decomposes, and on SiO₂ it reacts too slowly to stay. On NiSi(010) no rate is given for the layer's loss by heat or H₂. On SiO₂ the inhibitor would react in about 10^4.9 s, so a longer dose or a slightly lower barrier would leave some of it. On SiO₂ the inhibitor's own barrier is rough, as its top is no saddle.", "without the inhibitor": "By r²SCAN+rVV10, on NiSi(010) the precursor is taken up by reacting (Ru(tmm)(CO)₃ → Ru(tmm)(CO)₂* + CO*, with further changes of bonds), at about 10^4 s⁻¹. On NiSi(010) that uptake is an empty site's, but most sites hold the whole molecule, and so react at about 10^3 s⁻¹. On SiO₂ the precursor is taken up by reacting (O–H* + Ru(tmm)(CO)₃ → O–Ru(CO)₃(tmm·H)*), at about 10^-4 s⁻¹. Its calculated uptake is at least tenfold faster on NiSi(010) by all 3 methods."}}, "run_times": {"about": "Measured hours of all the calculations that this pair draws on, most of which other records share. A card is a GPU.", "programs": ["dft", "dft", "PET-MAD-S 1.6.0", "simple-dftd3 1.7"], "r²SCAN+rVV10": {"core_hours": 869.68}, "rev-vdW-DF2": {"core_hours": 73.04}, "optB88-vdW": {"core_hours": 68.39}, "HSE06-D3(BJ)": {"core_hours": 3.92, "card_hours": 0.13}, "ωB97M-V": {"core_hours": 11.46, "card_hours": 0.27}, "searches, and other runs": {"core_hours": 382.46, "card_hours": 0.26}}}